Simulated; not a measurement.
{"formula": "C10H10AgBF4N4S", "space_group": "P2_12_12", "property": "electric field gradients and quadrupole couplings", "method": {"name": "r²SCAN+rVV10", "program": "dft", "known_error": "In our tests on 74 crystals, 83 quadrupole couplings of various elements lay typically 10% from the measured ones, and within 25% four times in five, though small ones can be far off."}, "notes": ["The gradients are for atoms at rest. Vzz is the tensor's principal value of largest size. A coupling is the size of eQVzz/h, for the isotope's tabulated quadrupole moment Q (Stone, IAEA, INDC(NDS)-0833, 2021). A site's number counts its element's sites in the structure's order.", "Our tests had no ²H, and no ¹⁴N in a molecule. Where water or a CH₃, NH₃ or NH₄ group turns, a measured coupling is an average, and can be far smaller.", "The remaining notes are on the crystal's structure and ground state.", "r²SCAN+rVV10 puts Cu's and Ag's filled d levels too high, so such a compound's gap is typically 0.6 to 1.1 eV too narrow, and can close."], "caution": "Some of these results are doubtful; see the notes after them.", "values": {"sites": {"Ag": {"Vzz_1e21_V_per_m2": -1.51, "asymmetry": 0.27}, "B": {"Vzz_1e21_V_per_m2": -0.028, "asymmetry": 0.89, "Vzz_axis": "at 35° to its shortest bond (to F)", "isotope": "11B", "quadrupole_coupling_size_MHz": 0.028, "highest_NQR_line_MHz": 0.015}, "C1": {"Vzz_1e21_V_per_m2": 3.8, "asymmetry": 0.67}, "C2": {"Vzz_1e21_V_per_m2": 2.92, "asymmetry": 0.14}, "C3": {"Vzz_1e21_V_per_m2": 2.22, "asymmetry": 0.63}, "C4": {"Vzz_1e21_V_per_m2": 3.29, "asymmetry": 0.79}, "C5": {"Vzz_1e21_V_per_m2": 3.62, "asymmetry": 0.54}, "N1": {"Vzz_1e21_V_per_m2": -7.44, "asymmetry": 0.25, "isotope": "14N", "quadrupole_coupling_size_MHz": 3.68, "highest_NQR_line_MHz": 2.99}, "N2": {"Vzz_1e21_V_per_m2": -7.37, "asymmetry": 0.21, "isotope": "14N", "quadrupole_coupling_size_MHz": 3.64, "highest_NQR_line_MHz": 2.92}, "H1": {"Vzz_1e21_V_per_m2": 2.7, "asymmetry": 0.06, "isotope": "2H", "quadrupole_coupling_size_MHz": 0.186, "highest_NQR_line_MHz": 0.142}, "H2": {"Vzz_1e21_V_per_m2": 2.74, "asymmetry": 0.05, "isotope": "2H", "quadrupole_coupling_size_MHz": 0.189, "highest_NQR_line_MHz": 0.144}, "H3": {"Vzz_1e21_V_per_m2": 2.63, "asymmetry": 0.03, "isotope": "2H", "quadrupole_coupling_size_MHz": 0.181, "highest_NQR_line_MHz": 0.137}, "H4": {"Vzz_1e21_V_per_m2": 2.75, "asymmetry": 0.1, "isotope": "2H", "quadrupole_coupling_size_MHz": 0.19, "highest_NQR_line_MHz": 0.147}, "H5": {"Vzz_1e21_V_per_m2": 2.71, "asymmetry": 0.05, "isotope": "2H", "quadrupole_coupling_size_MHz": 0.187, "highest_NQR_line_MHz": 0.142}, "S": {"Vzz_1e21_V_per_m2": -27.8, "asymmetry": 0.61, "isotope": "33S", "quadrupole_coupling_size_MHz": 46.6, "highest_NQR_line_MHz": 24.7}, "F1": {"Vzz_1e21_V_per_m2": 14.2, "asymmetry": 0.04}, "F2": {"Vzz_1e21_V_per_m2": 14.1, "asymmetry": 0.02}}}, "structure": {"cell": {"a": 7.498, "b": 8.488, "c": 10.007}, "sites": [["Ag", "2a", 0, 0, 0.0134], ["B", "2b", 0, 0.5, 0.2803], ["C", "4c", 0.0353, 0.2201, 0.744], ["C", "4c", 0.123, 0.3313, 0.6677], ["C", "4c", 0.1732, 0.0682, 0.3381], ["C", "4c", 0.1631, 0.319, 0.9322], ["C", "4c", 0.2323, 0.4387, 0.7337], ["N", "4c", 0.0546, 0.2139, 0.8773], ["N", "4c", 0.2473, 0.9306, 0.1331], ["H", "4c", 0.0555, 0.8642, 0.6994], ["H", "4c", 0.106, 0.3375, 0.5602], ["H", "4c", 0.1195, 0.1551, 0.2684], ["H", "4c", 0.179, 0.3151, 0.0398], ["H", "4c", 0.2349, 0.6277, 0.5938], ["S", "2a", 0, 0, 0.4503], ["F", "4c", 0.0393, 0.6304, 0.1993], ["F", "4c", 0.1481, 0.4654, 0.3614]], "relaxed_in": "r²SCAN+rVV10", "starting_structure": "a measured one from the Crystallography Open Database"}, "ground_state": {"method": "r²SCAN+rVV10", "program": "dft", "energy_above_hull_meV_per_atom": 227, "magnetic_order": "none"}, "notes_on_the_results": {"notes": ["By Löwdin's projections, B's p orbital along the axis of Vzz holds 0.51 electrons, and the two across it 0.51 each on average. These counts move charge from anions to cations, so they compare only between sites with like neighbours, and to about 0.03 electron. In our tests an imbalance of under 0.2 electron followed the gradient poorly.", "Where the asymmetry is near 1, Vzz's sign and axis say little."]}, "run_times": {"this_property": ["r²SCAN+rVV10 single point with electric field gradients (62 atoms, 72 k-points): 28 s on 16 vCPUs (AMD EPYC).", "r²SCAN+rVV10 single point (62 atoms, 72 k-points): 45 s on 16 vCPUs (AMD EPYC).", "Together these used 19 vCPU-minutes."]}}